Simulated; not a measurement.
{"formula": "LaAu3Zn9", "space_group": "C2/m", "property": "optical response and colour of a metal", "method": {"name": "r²SCAN", "program": "dft", "known_error": "In our tests on 21 metals, its reflectance near 633 nm missed the measured one by 4 percentage points in the median, but by 19 to 28 in copper, TiN and AuAl₂, and in an earlier test by 38 in VN."}, "notes": ["The spectrum is that of independent particles, without local fields or spin–orbit coupling. The free electrons' damping isn't calculated, but taken as 0.1 eV. The transitions between bands are smeared by 0.1 eV, and their lifetimes, which would smooth peaks and dips, are left out.", "A reflectance is a flat surface's at normal incidence, and the colour is that of its mirror reflection in daylight. They and ε are means over polarisations. The film is free-standing and has that mean ε, and the sunlight is AM1.5G. The sphere is far smaller than the wavelength, and a value for a range is a mean over photon energy.", "r²SCAN puts the filled d bands of Au too high, so any transitions from them begin too low, in a true metal by some tenths of an eV. r²SCAN misplaces the f levels of La, so the transitions from or to them are unreliable.", "The lowest plasmon is taken as the first energy at which ε₁ rises through zero with an ε₂ under 2, or under 5 if that zero is sharp. The strongest peak of energy loss can lie far higher. Over 8 eV ε₁ often grazes zero, so the plasmon can be many eV wide, and another zero could have counted. Its energy hasn't been tested against measurement."], "values": {"unscreened_plasma_energy_of_free_electrons_eV": 4.58, "least_unscreened_plasma_energy_over_polarisations_eV": 4.2, "polarisation_of_plasmon_and_onset": "in the direction in which the crystal conducts best", "lowest_plasmon_eV": 11.87, "interband_onset_eV": null, "reflectance_percent": {"450 nm": 61, "550 nm": 65, "633 nm": 69, "650 nm": 70}, "permittivity_at_633_nm": {"ε1": -13, "ε2": 18}, "interband_ε2": {"0.5 eV": 170, "0.75 eV": 80, "1 eV": 42, "1.25 eV": 33, "1.5 eV": 25, "2 eV": 17, "3 eV": 9.3, "5 eV": 6.0}, "plasmonic_quality_−ε1/ε2_at_633_nm": 0.74, "colour_CIELAB": {"L*": 85, "a*": 0, "b*": 4, "C*": 4}, "sunlight_absorbed_by_an_opaque_piece_percent": 28, "daylight_through_a_10_nm_film_percent": 25, "width_of_hyperbolic_range_eV": 0.0, "absorption_of_a_small_sphere_in_water_um2_per_um3": {"400 to 700 nm": 19, "700 to 1350 nm": 3.3}, "mean_interband_ε2_from_800_to_2500_nm": 60}, "structure": {"cell": {"a": 5.37, "b": 12.814, "c": 6.924, "beta": 112.94}, "sites": [["La", "2a", 0, 0, 0], ["Au", "2c", 0, 0, 0.5], ["Au", "4e", 0.25, 0.25, 0], ["Zn", "2d", 0, 0.5, 0.5], ["Zn", "8j", 0.1055, 0.3903, 0.2243], ["Zn", "8j", 0.1962, 0.1786, 0.3625]], "relaxed_in": "r²SCAN", "starting_structure": "a calculated one from the Alexandria database"}, "ground_state": {"method": "r²SCAN", "program": "dft", "energy_above_hull_meV_per_atom": 99, "magnetic_order": "none"}, "notes_on_the_results": {"notes": ["The free electrons' plasma energy is 4.58 eV (5.3 at 3° from a, 4.2 along b and 4.2 nearly perpendicular to the ab plane). The plasmon is given for light polarised in the direction in which the crystal conducts best. With the transitions between bands, the lowest plasmon lies at 11.87 eV, where that polarisation's ε₁ rises through zero and ε₂, with the free electrons' part, is 1.3.", "Up to 8 eV, the mean ε₂ of the transitions between bands has a local peak of 11 at 3.5 eV. For light polarised in the direction in which the crystal conducts best, the ε₂ of the transitions between bands is already over 1 at 0.3 eV, the lowest energy that is looked at, so no onset is given. A clear window, in which it stays under 1 just above the plasmon, is looked for only where the plasmon lies under 5 eV.", "At 633 nm, depending on the polarisation, the reflectance runs from 67 to 70%, a contrast of 3 points.", "The absorption of a small sphere of it in water has no strong, clear peak between 0.5 and 5 eV, but rises to 87 μm² per μm³ by 5 eV. The sphere's plasmon needs ε₁ near −3.5 and a small ε₂."]}, "run_times": {"this_property": ["r²SCAN single point with independent-particle optics (13 atoms, 320 k-points, 168 bands, k·p interpolation between the k-points): 2.4 min on 16 vCPUs (Intel Xeon)."]}}